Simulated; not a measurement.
{"molecule": "GeBr2I2", "what": "The cross section and rate for the ionisation of dibromodiiodogermane by electrons, with its polarisability, in the gas", "formula": "Br2GeI2", "about": "Each species is calculated as one molecule in vacuum, in its lowest form found. Molecules are chosen to fill series, and some have never been made.", "series": ["The ions of MBr2I2, in the gas", "The ions of GeI2X2, in the gas", "The ions of GeBr2X2, in the gas", "The ions of GeBrₙI2, in the gas", "The ions of GeBr₄₋ₙIₙ, in the gas", "The ions of GeBr2Iₙ, in the gas"], "method": {"structure": "The lowest form found of the neutral, a singlet, from starts that the learned potential OrbMol-v2 proposed. It was relaxed in ωB97X-D3(BJ), in PySCF.", "cross_section": "The binary-encounter-Bethe (BEB) model of Kim and Rudd (Phys. Rev. A 50, 3954), a formula with no fitted constant, on the binding and kinetic energies of Hartree–Fock orbitals from PySCF 2.15.1. Those are in def2-TZVP. The level with the largest share (91%) of the orbital that ωB97X-D3(BJ)'s ion lacks is moved to ωB97M-V's vertical ionisation energy, as is any that lies above that, and the others keep Hartree–Fock's energies, which are often too deep. The rates depend strongly on those levels, so they're rougher than the peak. It's the total over all the ions that a collision gives, but leaves out excitation followed by autoionisation. Orbitals of like energies are listed together. Atoms beyond Ne have that basis uncontracted, and SBKJC core potentials, after Huo and Kim (Chem. Phys. Lett. 319, 576). Ionisation from those cores is left out.", "on_G₀W₀'s_levels": "The same sum, on ωB97X-D3(BJ)'s orbitals in that basis, with their binding energies from PySCF's G₀W₀ (density-fitted, by analytic continuation), and with no level moved. Each estimates a band of the photoelectron spectrum, without spin–orbit coupling, though beyond about 20 eV a real band often breaks up into satellites. Levels that DFT puts deeper than 40 eV only keep DFT's energies, and are marked so. A level's make-up is Löwdin's, in the free atoms' orbitals.", "dipole_and_polarisability": "ωB97M-V without its VV10 term, in PySCF, with all electrons in x2c-TZVPPall and diffuse functions. The polarisability is the electronic part alone, from the dipole in small static fields."}, "checks_against_measurements": ["On 13 measured peak cross sections of main-group molecules (etchants, CO2 and halides of Si, Ga, Ge and Sn), BEB on Hartree–Fock's levels is off by a mean of 1.54 Å² (20.6%), and it misses the limits that were set beforehand (20% in values, 50% in their differences, and 85% of those with the right sign). Its mean signed error is -9.8%, and its largest is 3.71 Å². Its differences between related molecules are 38% off, and 10 of the 11 that are clearly not zero have the right sign. On those 13, BEB on G₀W₀'s levels is off by 22.7%, and misses the limits too. On 7 more (alcohols, oxides of nitrogen and C2H2), which are too few to judge, the two are off by 12.5% and 20.6%, or 16.1% and 19.5% with a rough value for SiMe4.", "The rates, and the cross sections away from the peak, aren't checked.", "On 240 measured photoelectron bands up to 20 eV, of 50 small closed-shell molecules with no metal (matched in order), G₀W₀ is off by a mean of 0.24 eV (1.6%) and at most 1.0 eV, which passes the limit of 3% that was set beforehand. On 58 measured first bands of closed shells, many with heavy atoms, G₀W₀ is off by a mean of 0.15 eV (1.3%) and at most 0.5 eV, which passes the limit of 3% that was set beforehand. Radicals' aren't checked.", "On 16 measured polarisabilities (of hydrides, halides, three metallocenes and OsO4), ωB97M-V is off by a mean of 0.31 Å³ (3.6%), which passes the limit of 6% that was set beforehand, as do its trends. It had no case like this one, so this counts as unchecked."], "vertical_ionisation_energy_eV": {"ωB97M-V": 9.77, "PBE0-D3(BJ)": 9.43, "r²SCAN-D4": 9.24, "B2GP-PLYP-D3(BJ)": 9.66, "CCSD(T)": 9.7}, "Hartree–Fock_orbitals_[binding_eV,kinetic_eV,electrons]": [[10.5, 14.2, 2, "moved to the ionisation energy"], [10.7, 14.6, 4], [11.1, 13.9, 2], [11.4, 17.3, 2], [11.7, 18.6, 2], [12.2, 16.7, 4], [13.8, 14.0, 4], [14.2, 16.0, 2], [18.7, 13.0, 2], [24.9, 10.4, 2], [25.6, 9.8, 2], [28.4, 13.4, 2], [29.3, 11.3, 2]], "BEB_cross_section_Å²": {"10 eV": 0.0466, "12 eV": 1.14, "15 eV": 4.74, "20 eV": 10.2, "30 eV": 16.4, "50 eV": 20.2, "70 eV": 20.1, "100 eV": 18.6, "200 eV": 13.6, "500 eV": 7.5, "1000 eV": 4.43}, "its_peak": {"eV": 58, "Å²": 20.4}, "BEB_rate_coefficient_for_Maxwellian_electrons_m³_per_s": {"kT = 2 eV": {"value": 7e-16, "with_the_methods'_highest_and_lowest_ionisation_energies": [7e-16, 7.9e-16]}, "kT = 3 eV": {"value": 5.8e-15, "with_the_methods'_highest_and_lowest_ionisation_energies": [5.8e-15, 6.2e-15]}, "kT = 5 eV": {"value": 3.6e-14, "with_the_methods'_highest_and_lowest_ionisation_energies": [3.6e-14, 3.7e-14]}, "kT = 10 eV": {"value": 1.7e-13, "with_the_methods'_highest_and_lowest_ionisation_energies": [1.7e-13, 1.7e-13]}}, "on_G₀W₀'s_levels": {"G₀W₀_levels_[binding_eV,kinetic_eV,electrons,make-up]": [[10.1, 14.8, 4, "88% I 5p"], [10.3, 15.5, 2, "72% I 5p, 27% Br 4p"], [10.6, 14.3, 2, "85% I 5p"], [10.9, 17.8, 4, "74% Br 4p, 24% I 5p"], [11.4, 16.6, 4, "80% Br 4p"], [13.0, 13.4, 2, "41% I 5p, 27% Br 4p"], [13.1, 14.3, 2, "39% Br 4p, 29% I 5p"], [13.4, 16.0, 2, "63% Br 4p, 22% Ge 4p"], [17.3, 13.1, 2, "32% Ge 4s, 24% Br 4p"], [21.6, 10.6, 2, "86% I 5s"], [22.2, 10.2, 2, "71% I 5s"], [24.4, 13.6, 2, "88% Br 4s"], [25.0, 11.2, 2, "73% Br 4s"]], "BEB_cross_section_Å²": {"12 eV": 1.74, "15 eV": 5.96, "20 eV": 11.8, "30 eV": 18.6, "50 eV": 22.4, "70 eV": 22.2, "100 eV": 20.3, "200 eV": 14.8, "500 eV": 8.08, "1000 eV": 4.76}, "its_peak": {"eV": 56, "Å²": 22.5}, "BEB_rate_coefficient_for_Maxwellian_electrons_m³_per_s": {"kT = 2 eV": 9.1e-16, "kT = 3 eV": 7.1e-15, "kT = 5 eV": 4.3e-14, "kT = 10 eV": 1.9e-13}, "agreement": "Its first level, at 10.03 eV, is within 1% of ωB97M-V's vertical ionisation energy without its spin–orbit shift. Its peak is 11% above that on Hartree–Fock's levels, and its rate at kT = 3 eV is 24% above theirs."}, "in_ωB97M-V": {"dipole_moment_D": 0.68, "mean_polarisability_Å³": 21.5}, "atoms_in_ωB97X-D3(BJ)_Å": "Ge 0.000 0.000 0.000; Br -0.119 1.729 -1.470; Br -1.328 0.492 1.777; I 2.321 -0.272 0.763; I -0.823 -2.046 -1.087", "run_times": ["ωB97X-D3(BJ) relaxations of a neutral species, with its vibrations, and its single points in four functionals and with spin–orbit coupling, and its ions at that structure, its Hartree–Fock orbitals and its dipole in small fields, in PySCF (5 atoms): 1,292 s on 8 vCPUs (AMD EPYC).", "ωB97X-D3(BJ) single points of a neutral and its cation, with the neutral's Hartree–Fock orbitals and G0W0 levels, in PySCF (5 atoms): 170 s on 8 vCPUs (Intel Xeon)."]}